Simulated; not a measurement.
{"conductor": "Al (fcc)", "boundary": "Σ13 (111) twist boundary", "disorientation_deg": 27.8, "series": ["The resistance of grain boundaries in Al (fcc): twist on (111)", "The resistance of the Σ13 (111) twist boundary in cubic conductors"], "method": "Landauer transmission at zero bias between two semi-infinite perfect crystals, from plane-wave PAW DFT in our DFT code, in r²SCAN, PBEsol and LAK (the meta-GGA of Lebeda, Aschebrock and Kümmel), all on one structure. The junction's potential comes from a slab of 299 atoms, with about 15 Å or more of each crystal, k-points that span 38 Å or more, a Gaussian smearing of 0.1 eV and no search for lower electronic states. Each crystal's potential comes from a bulk run of its own. The plane waves fade out smoothly around 300 eV in r²SCAN, 300 eV in PBEsol and 570 eV in LAK. The conductance per area, G, is averaged over the electrons' energies at 300 K, with the atoms at rest, and is summed over 443 inequivalent k-points in r²SCAN, which the program refined. With G₁ and G₂ the perfect crystals' ballistic conductances, the specific resistance is 1/G − (1/G₁ + 1/G₂)/2, a formula that takes the arriving electrons' directions to be randomised. 1 fΩ m² is 10⁻¹⁵ Ω m². In r²SCAN, PBEsol and LAK we left out the program's second self-consistent run, at 300 K and on refined k-points.", "structure_found_by": "The clean boundary is flat, ordered and at 0 K. 1,625 trials on interatomic potentials, ranked by the learned potential PET-MAD, proposed its forms. r²SCAN relaxed the best in a periodic bicrystal, whose boundaries are about 15 Å apart, and this is the lowest that ended soundly, or the simplest that ties with it. It was then set between two perfect crystals at r²SCAN's lattice, which were held at the offset of that bicrystal's grains, and r²SCAN relaxed the 21 Å between them again, in a slab with about 7 Å or more of each.", "tests": "On 15 ordered grain boundaries in 11 conductors, 25 Å of each crystal in the slab changed the resistance by at most 0.5%. Relaxing a region about 10 Å thicker around each of those boundaries changed its resistance by at most 2%. As a second code, SIESTA with TBtrans repeated 200 of our smaller ordered boundaries in PBEsol, on the same structures and by the same formula. Of those, 95 had a guest, and 183 were drawn at random. It gave no result on 2 more. Our DFT code's whole resistance differed from SIESTA's by a median 1.3%, and by at most 20%.", "lab_check": "This method missed its lab check. As a share of what measured polycrystals show for each boundary crossed, which is itself uncertain by up to twofold, the median resistance of clean coincidence boundaries was about 90% in Al, 20% in Cu and 20% in Ni. Against less certain measurements it was about 50% in Au and 80% in Mo. Aluminium's coherent twin resisted 9 times as much as in its one measurement, in each of two programs. Earlier studies by this method missed too, as real boundaries in bulk metals resisted more than the calculated ones.", "results": {"r²SCAN": {"specific_resistance_fOhm_m2": 0.297, "conductance_per_fOhm_m2": 0.9877, "perfect_crystal's_ballistic_conductance_per_fOhm_m2": 1.4, "percent_of_channels_reflected": 29.3, "percent_that_must_reflect_for_want_of_a_channel_at_the_same_wavevector_of_this_cell": 2.0, "program's_estimate_of_the_k_sum's_error_in_the_conductance_percent": 0.7}, "PBEsol": {"specific_resistance_fOhm_m2": 0.245, "conductance_per_fOhm_m2": 1.083, "perfect_crystal's_ballistic_conductance_per_fOhm_m2": 1.47, "percent_of_channels_reflected": 26.5, "percent_that_must_reflect_for_want_of_a_channel_at_the_same_wavevector_of_this_cell": 2.0, "program's_estimate_of_the_k_sum's_error_in_the_conductance_percent": 0.6}, "LAK": {"specific_resistance_fOhm_m2": 0.314, "conductance_per_fOhm_m2": 0.9581, "perfect_crystal's_ballistic_conductance_per_fOhm_m2": 1.37, "percent_of_channels_reflected": 30.1, "percent_that_must_reflect_for_want_of_a_channel_at_the_same_wavevector_of_this_cell": 2.0, "program's_estimate_of_the_k_sum's_error_in_the_conductance_percent": 0.6}}, "range_across_methods_as_percent_of_their_mean": 24.1, "resistivity_that_one_such_boundary_across_a_line_every_10_nm_would_add_uOhm_cm": {"r²SCAN": 2.97, "PBEsol": 2.45, "LAK": 3.14}, "copper_calculated_likewise": {"boundary": "Σ13 (111) twist boundary", "specific_resistance_fOhm_m2": {"r²SCAN": 0.115, "PBEsol": 0.117, "LAK": 0.117}, "this_boundary's_over_that": {"r²SCAN": 2.6, "PBEsol": 2.1, "LAK": 2.7}}, "the_boundary": {"about": "In r²SCAN, for the clean boundary in the periodic bicrystal. A bond joins atoms within 3.41 Å. An atom is disturbed if its neighbours lie, as a root mean square, over a tenth of the shortest bond from their places in either grain.", "lattice_constants_A": [3.995, 3.995, 3.995], "energy_J_m2": 0.318, "excess_volume_A3_per_A2": 0.18, "repeat's_area_A2": 89.8, "the_boundary's_plane_is": "no mirror or glide plane", "disturbed_atoms_per_nm2": 28.9, "net_bonds_missing_per_nm2": 7.8, "shortest_distances_A": {"bicrystal": {"Al–Al": 2.65}, "bulk": {"Al–Al": 2.82}}}, "its_electrons": {"method": "r²SCAN", "percent_reflected_at_0.15_eV_below_the_Fermi_level_at_it_and_0.15_eV_above": [27, 30, 29]}, "structure": {"repeat_in_the_plane_A": [[10.1844, 0.0, 0.0], [5.0922, 8.82, 0.0]], "lower_crystal": {"fills_the_heights_below_A": 5.855, "vectors_A": [[0.7834, -2.7138, 0.0], [2.742, -0.6785, 0.0], [1.1751, -1.1308, 2.3063]], "atoms_A": [["Al", 4.7, 4.297, 7.009]]}, "atoms_between_A": [["Al", 4.701, 4.297, 7.02], ["Al", 7.442, 3.618, 7.02], ["Al", 10.184, 2.94, 7.018], ["Al", 2.742, 2.26, 7.02], ["Al", 5.483, 1.583, 7.018], ["Al", 8.225, 0.904, 7.019], ["Al", 0.783, 0.226, 7.02], ["Al", 8.618, 8.368, 7.019], ["Al", 11.36, 7.689, 7.02], ["Al", 14.102, 7.01, 7.018], ["Al", 6.658, 6.332, 7.019], ["Al", 9.401, 5.653, 7.019], ["Al", 12.141, 4.976, 7.02], ["Al", 10.578, 4.521, 9.333], ["Al", 3.917, 1.133, 9.334], ["Al", 5.09, 5.879, 9.333], ["Al", 7.834, 5.2, 9.335], ["Al", 7.049, 7.914, 9.335], ["Al", 14.494, 8.594, 9.336], ["Al", 6.658, 0.45, 9.336], ["Al", 12.535, 6.56, 9.337], ["Al", 9.793, 7.238, 9.335], ["Al", 8.616, 2.488, 9.336], ["Al", 3.133, 3.844, 9.339], ["Al", 1.173, 1.808, 9.337], ["Al", 5.877, 3.164, 9.337], ["Al", 8.226, 6.783, 11.624], ["Al", 10.965, 6.104, 11.63], ["Al", 2.351, 0.676, 11.63], ["Al", 6.265, 4.751, 11.631], ["Al", 3.525, 5.427, 11.636], ["Al", 11.75, 3.39, 11.637], ["Al", 9.784, 1.361, 11.637], ["Al", 9.017, 4.069, 11.636], ["Al", 4.312, 2.713, 11.638], ["Al", 12.934, 8.145, 11.638], ["Al", 7.049, 2.023, 11.639], ["Al", 5.479, 7.457, 11.638], ["Al", 5.088, 0.007, 11.638], ["Al", 7.44, 3.587, 13.867], ["Al", 11.385, 7.714, 13.876], ["Al", 0.748, 0.246, 13.885], ["Al", 2.778, 2.235, 13.923], ["Al", 12.1, 4.964, 13.934], ["Al", 4.703, 4.335, 13.946], ["Al", 8.606, 8.338, 13.95], ["Al", 6.685, 6.345, 13.949], ["Al", 9.387, 5.661, 13.955], ["Al", 14.105, 6.965, 13.975], ["Al", 10.215, 2.953, 13.985], ["Al", 5.455, 1.597, 13.997], ["Al", 8.228, 0.898, 14.011], ["Al", 8.276, 6.707, 16.337], ["Al", 10.267, 4.654, 16.35], ["Al", 5.501, 6.007, 16.363], ["Al", 3.974, 0.637, 16.371], ["Al", 9.442, 1.935, 16.393], ["Al", 6.73, 1.263, 16.394], ["Al", 13.758, 8.092, 16.402], ["Al", 4.764, 3.271, 16.405], ["Al", 13.018, 5.367, 16.409], ["Al", 1.97, 2.646, 16.425], ["Al", 6.356, 8.711, 16.458], ["Al", 10.995, 7.359, 16.47], ["Al", 7.504, 4.018, 16.477], ["Al", 9.838, 6.244, 18.708], ["Al", 11.806, 4.217, 18.708], ["Al", 5.144, 7.601, 18.707], ["Al", 9.073, 3.535, 18.708], ["Al", 7.105, 5.582, 18.708], ["Al", 5.534, 0.148, 18.709], ["Al", 7.897, 8.28, 18.709], ["Al", 4.364, 4.892, 18.709], ["Al", 3.58, 2.18, 18.709], ["Al", 11.02, 1.5, 18.716], ["Al", 12.591, 6.928, 18.716], ["Al", 6.321, 2.855, 18.716], ["Al", 8.281, 0.823, 18.723], ["Al", 3.188, 3.762, 21.007], ["Al", 11.411, 5.798, 21.009], ["Al", 2.405, 1.046, 21.009], ["Al", 5.932, 4.442, 21.009], ["Al", 9.457, 7.832, 21.009], ["Al", 8.671, 5.117, 21.009], ["Al", 7.889, 2.406, 21.01], ["Al", 6.713, 7.156, 21.01], ["Al", 9.847, 0.368, 21.011], ["Al", 12.197, 8.511, 21.011], ["Al", 3.972, 6.473, 21.012], ["Al", 10.633, 3.084, 21.012], ["Al", 5.145, 1.727, 21.013], ["Al", 6.323, 8.736, 23.314], ["Al", 2.012, 2.63, 23.313], ["Al", 4.756, 3.309, 23.313], ["Al", 11.022, 7.379, 23.314], ["Al", 10.239, 4.665, 23.315], ["Al", 7.497, 3.988, 23.313], ["Al", 12.981, 5.345, 23.313], ["Al", 6.713, 1.274, 23.314], ["Al", 13.764, 8.058, 23.314], ["Al", 8.28, 6.701, 23.312], ["Al", 5.538, 6.023, 23.314], ["Al", 9.456, 1.952, 23.314], ["Al", 3.972, 0.595, 23.314], ["Al", 7.887, 8.285, 25.627], ["Al", 5.538, 0.141, 25.627], ["Al", 8.28, 0.821, 25.626], ["Al", 11.023, 1.499, 25.627], ["Al", 3.58, 2.178, 25.627], ["Al", 6.322, 2.857, 25.627], ["Al", 9.063, 3.535, 25.627], ["Al", 11.806, 4.212, 25.627], ["Al", 4.362, 4.892, 25.627], ["Al", 7.105, 5.568, 25.627], ["Al", 9.848, 6.249, 25.627], ["Al", 12.588, 6.927, 25.627], ["Al", 5.147, 7.606, 25.627]], "upper_crystal": {"fills_the_heights_above_A": 26.791, "vectors_A": [[1.9585, -2.0354, 0.0], [2.742, 0.6785, 0.0], [1.5668, -0.4523, 2.3063]], "atoms_A": [["Al", 6.321, 8.736, 23.332]]}}, "run_times": ["r²SCAN relaxation between two leads, in our DFT code (195 atoms): 10 s on one H100.", "r²SCAN transmission in our DFT code (299 atoms): 220 s on one H100.", "PBEsol transmission in our DFT code (299 atoms): 179 s on one H100.", "LAK transmission in our DFT code (299 atoms): 323 s on one H100."]}